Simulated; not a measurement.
{"formula": "Ba5In4Te4S7", "space_group": "Imm2", "property": "vacancy", "of": {"defect": "In vacancy", "site": ["In", "4d", 0, 0.302, 0.6298], "charge": 0}, "method": {"name": "r²SCAN+rVV10 supercell, relaxed in a fixed cell", "program": "dft", "known_error": "In 25 pure metals the vacancy's energy was 0.3 eV from the measured one on average and up to 1.1 eV off, and five vacancies other than O's in compounds with a gap were 0.2 to 1.1 eV too low; no alloy or metallic compound was checked, and of magnetic compounds only two oxides, whose O vacancies were 0.3 and 0.9 eV too high."}, "notes": ["It is in a supercell of 80 atoms that repeats every 11.5 Å.", "In the compound the chemical potential of In is at most its element's, and wherever it is lower, the vacancy costs less by as much.", "Only the neutral defect was calculated, though in a crystal with a gap a charged one may cost less.", "An element's sites are numbered in the order in which the structure lists them.", "The values leave out spin–orbit coupling.", "The remaining notes are on the crystal's structure and ground state.", "The gap in r²SCAN+rVV10 is typically 20 to 30% too narrow, by our tests."], "structure": {"cell": {"a": 4.391, "b": 39.104, "c": 7.361}, "sites": [["Ba", "2a", 0, 0, 0], ["Ba", "4d", 0, 0.1134, 0.1506], ["Ba", "4d", 0, 0.1846, 0.6505], ["In", "4d", 0, 0.302, 0.6298], ["In", "4d", 0, 0.4458, 0.0092], ["Te", "4d", 0, 0.0893, 0.6524], ["Te", "4d", 0, 0.2407, 0.0633], ["S", "2b", 0, 0.5, 0.1831], ["S", "4d", 0, 0.3418, 0.8835], ["S", "4d", 0, 0.3474, 0.3977], ["S", "4d", 0, 0.4476, 0.6744]], "relaxed_in": "r²SCAN+rVV10", "starting_structure": "a measured one from the Crystallography Open Database"}, "values": {"formation_energy_with_its_atom_put_in_its_element_eV": 3.29, "the_same_with_no_atom_moved_eV": 4.72, "element_as": "fcc In (space group Fm-3m)", "change_of_net_moment_muB": null}, "ground_state": {"method": "r²SCAN+rVV10", "program": "dft", "energy_above_hull_meV_per_atom": 1, "magnetic_order": "none"}, "notes_on_the_results": {"notes": ["Of the sites that DFT relaxed, the cheapest is In1.", "Relaxing moves the nearest atoms: 2 S by 0.55 Å inwards on average; 2 Te by 0.06 Å inwards. The only distance that shortens by 0.4 Å or more, to under 3.6 Å, is S–S, from 3.58 to 2.11 Å.", "It has no moment in this cell, where both spins share an odd number of electrons equally, though a lone vacancy would have at least one unpaired. The crystal's gap in r²SCAN+rVV10 is 1.66 eV, and the vacancy leaves 1.0 empty states about 0.1 eV above the valence band.", "A learned potential (PET-OMat) gave DFT its first guess. It also pushed the atoms around this vacancy to look for other minima, and the lowest that it reached in that way led DFT to a higher form. From the undistorted crystal, DFT reached the same energy. Seven further starting structures for DFT, on one of the sites, had a new bond between two of the vacancy's anions, or one anion moved into the empty site. Those gave no clearly lower form. Also relaxed: In1 from a starting structure with bonded anions, 0.36 eV higher (its largest move is Te's 1.69 Å and its shortest new contact is S–Te at 2.43 Å); In1 from a pushed guess, 0.43 eV higher (its largest move is Te's 1.66 Å and its shortest new contact is S–Te at 2.43 Å); In1 from a starting structure with an anion in the empty site, 0.52 eV higher (its largest move is Te's 2.35 Å, its shortest new contact is S–Te at 2.41 Å and its highest filled level lies about 0.6 eV above the valence band). A further site was relaxed only with that potential, which puts In2 higher, though it can misrank them."]}, "run_times": {"this_property": ["The learned potential PET-OMat, relaxations of a supercell with a vacancy (79 atoms, 2 defect positions): 57 s on 16 vCPUs (AMD EPYC).", "r²SCAN+rVV10 relaxation in a fixed cell, 21 runs (4 k-points): from 55 s (80 atoms, 5 steps) to 2.2 min (79 atoms, 16 steps) on 16 vCPUs (AMD EPYC), summing to 32 min.", "r²SCAN+rVV10 single point, 23 runs (79 atoms, spin-polarised): from 54 s (4 k-points) to 2.6 min (8 k-points) on 16 vCPUs (AMD EPYC), summing to 28 min.", "r²SCAN+rVV10 single point, 2 runs (20 atoms): 29 s (16 k-points) and 48 s (32 k-points) on 4 vCPUs (AMD EPYC).", "Together these used 16 vCPU-hours.", "Its runs, timed or not, include those on the perfect crystal, but not any shared ones behind its element's energy."]}}